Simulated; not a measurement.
{"formula": "Ba2EuSbO6", "space_group": "Fm-3m", "property": "magnetic ground state among collinear orders", "method": {"name": "r²SCAN", "program": "dft", "known_error": "On compounds whose moments are Eu's in our tests, it told rightly whether a magnet has a net moment or is an antiferromagnet in 40 of 65, gave a net moment to 25 of the 51 antiferromagnets, and gave moments to all 6 that have no magnetic order. Its competing phases and elements may have used one too. Put on one zero, their energies agreed within 0.13 meV per atom in nine of ten, but about one magnetic run in fifty ended in another state."}, "notes": ["The moments are spins alone, and a site's is that within a sphere whose radius is about 0.4 of its atom's shortest bond.", "The values with spin–orbit coupling rest on a further run, with no atom moved and the spins started along c. All the others leave it out.", "r²SCAN puts Eu's filled 4f levels too high, which narrows the gap of a compound of divalent Eu or closes it, and its volume can be 5% too small. It also binds trivalent Eu too weakly, by about 0.6 eV for each Eu atom beyond its usual error, in our test against measurement.", "Beside the open 4f shell of trivalent Ce, Eu or Yb, the gap in r²SCAN usually opens at the 4f levels, and was 4 to 8 times too narrow in our tests on five oxides."], "caution": "Some of these results are doubtful; see the notes after them.", "structure": {"cell": {"a": 8.514}, "sites": [["Ba", "8c", 0.25, 0.25, 0.25], ["Eu", "4a", 0, 0, 0], ["Sb", "4b", 0.5, 0.5, 0.5], ["O", "24e", 0.2663, 0, 0]], "relaxed_in": "r²SCAN", "starting_structure": "a measured one from the Crystallography Open Database"}, "values": {"magnetic_order": "ferromagnetic", "kind_of_order_is_decided_in_this_method": false, "net_moment_μB_per_formula_unit": 6.0, "magnetisation_T": 0.45, "site_moments_μB": {"Eu": 5.9}, "with_spin_orbit": {"sizes_of_spin_moments_μB": {"Eu": 5.87}, "net_spin_moment_μB_per_formula_unit": 5.97}, "without_it_on_the_same_k_points": {"sizes_of_spin_moments_μB": {"Eu": 5.9}, "net_spin_moment_μB_per_formula_unit": 6.0}, "list_of_orders_from_another_structure_or_filling": [{"order": "parallel spins", "energy_meV_per_magnetic_atom": 0}, {"order": "spins opposed in 1/3 of the Eu–Eu pairs at 6.01 Å", "energy_meV_per_magnetic_atom": 0.2}, {"order": "spins opposed in 2/3 of the Eu–Eu pairs at 6.01 Å", "energy_meV_per_magnetic_atom": 1.1}, {"order": "spins opposed in all of the Eu–Eu pairs at 6.01 Å", "energy_meV_per_magnetic_atom": 167}]}, "ground_state": {"method": "r²SCAN", "program": "dft", "energy_above_hull_meV_per_atom": 0}, "notes_on_the_results": {"notes": ["By their coarse meshes of k-points, the list's energies can be several meV off.", "The runs in the list of orders had another structure, spin state or filling of the orbitals than the ground state, so their energies don't measure the coupling of its spins.", "Its Eu has a moment of about 6 μB, which marks it as trivalent, or nearly so. The real trivalent ion has no moment in its ground state, since its orbital moment, which is left out here, cancels its spin. r²SCAN also puts its one empty majority-spin 4f level at or just above the Fermi level, which closes any real gap or makes it far too narrow.", "The magnetic order is undecided, since the lowest states are too close to rank with confidence. One of them has opposed spins and no net moment, and the values are for another.", "This is the lowest state found from 11 collinear starts. The list's distances and energies, per Eu, are from rougher runs with fewer k-points, on one structure close to the final one. With the two compared states relaxed and with the full k-points, the best other state lies 0.2 meV per Eu higher. The gap depends on the order: in r²SCAN and on the same k-points, another state, with opposed spins and no net moment, has a gap that is 0.15 eV wider. In the list, the state at +167 is a metal.", "Parallel spins gain 244 meV per Eu on leaving the crystal's symmetry, under which the electrons share a degenerate level's orbitals equally. That comes from filling some of those orbitals rather than others, together with the distortion, and mostly from the filling if the atoms hardly move.", "Spin–orbit coupling, which the search of orders leaves out, splits an f shell's levels by itself, so the real crystal may gain nothing by distorting.", "A distortion to a lower symmetry strains the crystal by up to 0.3%, which is averaged out in the structure that is given."]}}